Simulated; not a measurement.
{"formula": "BaTi2(P2O7)2", "space_group": "C2/c", "property": "orbital make-up of the electronic states", "method": {"name": "r²SCAN+U (U = 1.4 eV on Ti), with Löwdin's projections of the states", "program": "our DFT code", "known_error": "In our tests on eleven compounds of Cr to Ni, VASP's U, which acts on other orbitals than our DFT code's, gave the d states 1 to 9 points more of the valence edge, in one made the lowest empty state another band's, and moved the d states' centre up by up to 0.4 eV and the anion's p down by up to 0.6 in the five where those were compared, while another choice of orbitals often changes a share by 10 to 60% of itself."}, "notes": ["Our DFT code projects the states on free atoms' orbitals, made orthogonal by Löwdin's method, and our own script averages over energy, so counts and shares are approximate.", "A shell's centre is the mean energy of the middle 80% of its filled states, over all its element's atoms, and its marks are the means around their 10% and 90% points. Its count includes its share of the bonds, so a formally empty shell has one too.", "What a shell has below the lowest energy that is counted, as in the 2s bands of N, O and F, is left out, so its count can be short.", "Energies are from the valence-band top, and states are counted down to −12 eV, or −17 for Ba 5p. A shell may have gaps between its marks, so its centre is a mean and needn't be a level. Weight in a distant band can pull a mark far out, and the centre too.", "The U lowers the filled states of the shell that it acts on and raises the empty ones, so these figures depend on its size.", "The shares of the highest filled and the lowest empty state are means over any states that are degenerate with them. Those within 0.3 eV can differ, since a flatter band nearby can outweigh that state.", "The rest of the states lies in shells that aren't named, such as most elements' outer s, or in no orbital, as between the atoms. Most metals' empty p shells aren't projected on, so their neighbours' counts and shares take in part of that weight.", "The empty d shell of Ba is projected on for the shares, and not for the counts.", "The d shell of Ba is wide enough to take in part of the neighbours' states, so its weight in the filled states can be too high.", "These states are calculated without spin–orbit coupling, which would split Ba 5p.", "The remaining notes are on the crystal's structure and ground state.", "r²SCAN+U can choose the wrong magnetic order, or give one to a crystal that really has none.", "A U can give moments to a compound with one d electron that really has none, as it does the metal SrVO₃, and VO₂, whose ions really pair."], "caution": "The crystal's structure or ground state is in some doubt; see the notes after the results.", "structure": {"cell": {"a": 10.691, "b": 10.623, "c": 9.864, "beta": 102.65}, "sites": [["Ba", "4c", 0.25, 0.25, 0], ["Ti", "4a", 0, 0, 0], ["Ti", "4e", 0, 0.4472, 0.25], ["P", "8f", 0.0578, 0.3128, 0.5596], ["P", "8f", 0.2211, 0.0445, 0.2979], ["O", "8f", 0.0187, 0.179, 0.5825], ["O", "8f", 0.0356, 0.403, 0.8929], ["O", "8f", 0.0687, 0.3365, 0.4114], ["O", "8f", 0.1471, 0.0174, 0.4091], ["O", "8f", 0.1366, 0.0811, 0.1594], ["O", "8f", 0.1839, 0.4389, 0.2056], ["O", "8f", 0.1963, 0.3287, 0.6605]], "relaxed_in": "r²SCAN+U (U = 1.4 eV on Ti)", "starting_structure": "a calculated one from the Materials Project"}, "values": {"filled_shells": {"Ba 5p": {"electrons_per_atom": 6.0, "centre_eV": -13.01, "lower_mark_eV": -13.1, "upper_mark_eV": -12.1}, "Ti 3d": {"electrons_per_atom": 2.0, "centre_eV": -3.31, "lower_mark_eV": -8.2, "upper_mark_eV": -0.1}, "P 3p": {"electrons_per_atom": 0.9, "centre_eV": -7.4, "lower_mark_eV": -8.8, "upper_mark_eV": -4.7}, "O 2p": {"electrons_per_atom": 4.9, "centre_eV": -5.22, "lower_mark_eV": -8.3, "upper_mark_eV": -3.1}}, "shares_within_0.3_eV_of_the_valence_band_top_percent": {"Ti 3d": 84, "O 2p": 12, "P 3p": 1, "the rest": 2}, "shares_within_0.3_eV_of_the_conduction_band_bottom_percent": {"Ti 3d": 88, "O 2p": 7, "P 3p": 2, "Ba 5d": 1, "the rest": 3}, "shares_of_the_highest_filled_state_percent": {"Ti 3d": 82, "O 2p": 16, "the rest": 2}, "shares_of_the_lowest_empty_state_percent": {"Ti 3d": 88, "O 2p": 5, "P 3p": 3, "Ba 5d": 1, "the rest": 4}, "other_spins_edge_below_the_valence_band_top_eV": 2.51, "other_spins_edge_above_the_conduction_band_bottom_eV": 0.65, "top_and_bottom_have_opposite_spins": false}, "ground_state": {"method": "r²SCAN+U", "program": "our DFT code", "energy_above_hull_meV_per_atom": 8, "magnetic_order": "ferromagnetic", "kind_of_order_is_decided_in_this_method": false}, "notes_on_the_results": {"notes": ["The highest energy at which Ba 5p holds most of the states is −12.92 eV, and the next band begins 0.50 eV above that.", "The remaining notes are on the crystal's structure and ground state.", "The magnetic order is undecided, since the lowest states are too close to rank with confidence.", "The gap depends on the order: in r²SCAN+U and on the same k-points, another state, with a net moment of 1.0 μB per formula unit, has a gap that is 0.05 eV wider.", "The electrons with a U may settle in several states, and this is the lowest that a search found in this cell."]}, "run_times": {"this_property": ["Our DFT code, r²SCAN+U single point with density of states, 2 runs (42 atoms, 48 k-points, 384-point k-mesh for the density of states, spin-polarised): 5.4 to 11 min each on 16 vCPUs (AMD EPYC).", "Of these, the runs added for the analysis of the shells (methods run: r²SCAN+U) used 87 vCPU-minutes.", "Of these, the runs added for the analysis of the band edges (methods run: r²SCAN+U) used 3.0 vCPU-hours.", "A calculation may also rest on runs that weren't added for it."]}}